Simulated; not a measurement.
{"series": "Guests making the same hops into vacancies of amorphous WSi₂, in which only the guest changes", "guest": "Be", "host": "amorphous WSi₂", "what": "One Be atom on a site of W, hopping into a vacancy of that site's element beside it. A real glass needn't diffuse by vacancies, which can close up, above all when it's warm.", "method": "Plane-wave PAW DFT in our DFT code, in neutral cells at the host's own lattice, with a Gaussian smearing of 0.1 eV and no vibrational terms. r²SCAN relaxed the atoms to about 0.025 eV/Å, and ran climbing-image elastic bands to 0.06, at the one k-point (¼, ¼, ¼) and without the program's default test that a top has only one unstable direction. Its energies are single points with a search for lower electronic states, on a shifted 2×2×2 mesh, with a smooth cutoff centred on 510 eV, and are extrapolated to no smearing. PBEsol and RPBE have the same structures, scaled to the host's volume in that functional, with no relaxation or search of their own, so a very low barrier can come out negative. They start from r²SCAN's state, or for a foreign guest from V to Ni afresh, with a moment on it.", "search": "The learned potential PET-MAD-S 1.6 tried 24 random vacancies, each with up to three of its nearest like atoms. 23 stayed open at both ends of a hop with a barrier, and each took its easiest such hop. r²SCAN ran 12 of them for the host's own atom, and these are among those that it confirmed. So they aren't a fair sample of all its sites, and probably favour that atom over a guest. A guest starts from that atom's band. The potential also relaxed three bowed paths for it, and r²SCAN ran the lowest that went another way, if that was about as low. Other neighbours' hops, and the vacancy's way back round the guest, weren't tried.", "definitions": "The substitution energy is that of exchanging a host atom for the guest, with both elements as reservoirs. It and the binding count from any lower state to which the host relaxed once its atom was put back (host_settled_by_eV). A vacancy's formation energy is against its own element too. The binding is positive where the guest makes the vacancy cheaper to form. The barrier is the path's top over its start. The activation over the host's own atom is the guest's barrier, less that atom's on the same hop and less the binding. An element's reference is its crystal, relaxed in each functional: hexagonal close-packed Be; body-centred cubic W. A rate is (kT/h) exp(−barrier/kT), with that prefactor assumed, for a guest that is already at the start. It ignores the hop back, and so is no rate of diffusion. Neighbours lie within 0.45 Å of the sum of the two covalent radii. Charges and volumes are Bader's, and are null where the program warned of unstable basins at or beside the guest, and for Be, whose charges proved erratic. Moments are Hirshfeld's, and in a host that is otherwise no magnet a small one on the cell alone may be an artefact. atoms_near lists those within 3.6 Å of the guest, by their x, y and z from it in Å. band is at the one k-point, and gives each image's distance of the guest from its start in Å, and its energy in eV. Of the other bands, an unfinished one was usually stopped as too high, so its top is no saddle, and one to no well ends under 0.05 eV below its top. band's_warnings are the program's own codes. estimated_change_at_a_relaxed_volume_eV comes from the pressures and the bulk modulus, and isn't included in any value.", "lab_check": "This sort of host hasn't been checked. In metallic glasses, changes between guests in the main method's mean activation over the host's own atom missed those in measured activation energies of diffusion by 105% of their size.", "known_errors": "Sites differ, and one guest's barriers in one host scatter by a median 60% of their mean. A missed path leaves a barrier too high. Twice as many bowed paths from another seed moved 48 barriers by a mean of 0.000 eV (0.0% of their mean size). Going from the one k-point to the mesh moved 1309 barriers of voids and vacancies by a mean of 0.05 eV (5% of their mean size), and a 3×3×3 mesh then moved 16 voids' barriers by a mean of 0.02 eV (1% of their mean size). VASP's r²SCAN, on the same structures, differed from 23 barriers by a mean of 0.005 eV (0.5% of their mean size). The test of a top's order left 13 voids' barriers unchanged, 12 of them in metallic glasses. Three more, in trial cells of nitrides, gave no comparison, as the repeat found a lower start. No larger cell was tried.", "the_host": {"cells": "3 periodic cells with no surface, chosen from four or five for a low energy and no strong Bragg peak, though so small a cell can be partly ordered or demixed. Learned potentials quenched them from the melt (NEP89, under 1 GPa, at about 2 and 10 K/ps). The learned PET-MAD-S 1.6 annealed each briefly and kept whichever of 580 or more local disturbances, swaps of unlike atoms among them, lowered it, and r²SCAN relaxed it to about zero stress. Such a glass can still settle further, and a deposited film can be more porous, less pure or crystalline.", "atoms_in_a_cell": {"Si": 72, "W": 36}, "in_r²SCAN_without_spin": {"density_g_cm3": 9.02, "one_cell's_rough_bulk_modulus_GPa": 180, "states_at_the_Fermi_level_per_eV_and_atom": 0.32, "mean_Bader_charges_e": {"Si": -0.1, "W": 0.2}}}, "over_the_hops": {"on_W_sites": {"substitution_energy_eV": {"count": 4, "mean": {"r²SCAN": 1.23, "PBEsol": 1.21, "RPBE": 1.07}, "r²SCAN's_range": [0.49, 1.97], "r²SCAN's_standard_error": 0.38, "methods'_agreement_beyond_0.05_eV": {"on_each_member's_sign": {"agree": 4, "disagree": 0}, "on_each_pair's_order": {"agree": 5, "disagree": 1}}}, "binding_to_the_vacancy_eV": {"count": 2, "mean": {"r²SCAN": 0.08, "PBEsol": 0.01, "RPBE": 0.0}, "r²SCAN's_range": [-0.02, 0.18], "r²SCAN's_standard_error": 0.1, "methods'_agreement_beyond_0.05_eV": {"on_each_member's_sign": {"agree": 1, "disagree": 0, "too_close_to_tell": 1}, "on_each_pair's_order": {"agree": 1, "disagree": 0}}}, "barrier_eV": {"count": 4, "mean": {"r²SCAN": 0.72, "PBEsol": 0.76, "RPBE": 0.73}, "r²SCAN's_range": [0.5, 0.93], "r²SCAN's_standard_error": 0.09, "methods'_agreement_beyond_0.05_eV": {"on_each_member's_sign": {"agree": 4, "disagree": 0}, "on_each_pair's_order": {"agree": 4, "disagree": 1, "too_close_to_tell": 1}}}, "activation_over_the_host's_own_atom_eV": {"count": 2, "mean": {"r²SCAN": -1.15, "PBEsol": -1.15}, "r²SCAN's_range": [-1.63, -0.67], "methods'_agreement_beyond_0.05_eV": {"on_each_member's_sign": {"agree": 2, "disagree": 0}, "on_each_pair's_order": {"agree": 1, "disagree": 0}}}}}, "hops": [{"hop": 1, "cell": 1, "between_sites_of": "W", "no_binding": "Beside the vacancy the guest led to an arrangement that is lower for the host's own atom too, and that gain would count as binding.", "barrier_eV": {"r²SCAN": 0.5, "PBEsol": 0.51, "RPBE": 0.55}, "end_over_start_eV": {"r²SCAN": -0.27, "PBEsol": -0.25, "RPBE": -0.13}, "substitution_energy_eV": {"r²SCAN": 1.79, "PBEsol": 1.67, "RPBE": 1.49}, "barrier_of_the_host's_own_atom_eV": {"r²SCAN": 3.1, "PBEsol": 2.87, "RPBE": 2.85}, "vacancy's_formation_energy_with_no_guest_eV": {"PBEsol": 0.67, "RPBE": 0.39}, "log10_of_the_hop's_rate_per_s": {"100 °C": {"r²SCAN": 6.1, "PBEsol": 6.0, "RPBE": 5.5, "spread": 0.6}, "400 °C": {"r²SCAN": 9.4, "PBEsol": 9.3, "RPBE": 9.0, "spread": 0.4}}, "in_r²SCAN": {"with_no_vacancy": {"distance_from_the_site_Å": 0.5, "neighbours": {"Si": {"count": 6, "shortest_Å": 2.26, "mean_Å": 2.39}, "W": {"count": 1, "shortest_Å": 2.49, "mean_Å": 2.49}}, "charge_e": null, "moment_μB": 0.0}, "at_the_start": {"neighbours": {"Si": {"count": 4, "shortest_Å": 2.28, "mean_Å": 2.37}}, "charge_e": null, "moment_μB": 0.0, "atoms_near": "Si 1.95 0.54 1.05; Si -1.40 1.27 1.35; Si 0.62 1.78 -1.46; Si 0.82 -2.23 0.81; Si -1.52 -1.35 1.55; Si -0.55 0.04 -2.58; Si -2.49 0.25 -1.02; Si -0.75 -2.34 -1.28; Si 2.50 0.37 -1.80; Si 1.36 3.03 1.11"}, "at_the_top": {"neighbours": {"Si": {"count": 3, "shortest_Å": 2.28, "mean_Å": 2.3}}, "charge_e": null, "moment_μB": 0.0, "atoms_near": "Si -1.61 -0.83 -1.38; Si -0.29 0.06 2.26; Si 1.05 1.87 0.94; Si 2.22 -0.84 1.01; Si 1.45 1.51 -1.79; Si 0.91 -2.60 -0.30; Si -2.47 0.73 1.18; Si -0.40 2.96 -1.55; Si -1.87 2.89 0.31; Si -1.63 1.27 -2.79; W 3.27 1.26 -0.02; Si -0.20 -0.54 -3.54"}, "moving_most_across_the_top": "the guest", "at_the_end": {"neighbours": {"Si": {"count": 4, "shortest_Å": 2.19, "mean_Å": 2.32}, "W": {"count": 1, "shortest_Å": 2.41, "mean_Å": 2.41}}, "charge_e": null, "moment_μB": 0.0}, "jump_Å": 2.91, "neighbours_left_behind": 3, "other_atoms_that_moved_over_1_Å": ["Si 1.5", "Si 1.2", "Si 1.1", "Si 1.1", "W 1.0"], "band": [[0.0, 0.0], [0.1, 0.11], [0.3, 0.12], [0.3, 0.25], [1.5, 0.5], [2.5, 0.25], [2.7, -0.07], [2.5, -0.36], [2.2, 0.14], [2.8, -0.05], [2.9, -0.2]], "band's_warnings": ["neb_end_point"], "moved_with_spin": false, "rise_in_the_cell's_pressure_from_start_to_top_GPa": -0.25, "estimated_change_at_a_relaxed_volume_eV": {"barrier": -0.01}}}, {"hop": 2, "cell": 1, "between_sites_of": "W", "barrier_eV": {"r²SCAN": 0.68, "PBEsol": 0.87, "RPBE": 0.71}, "end_over_start_eV": {"r²SCAN": 0.14, "PBEsol": 0.26, "RPBE": 0.2}, "substitution_energy_eV": {"r²SCAN": 0.67, "PBEsol": 0.54, "RPBE": 0.5}, "binding_to_the_vacancy_eV": {"r²SCAN": -0.02, "PBEsol": -0.07, "RPBE": -0.09}, "activation_over_the_host's_own_atom_eV": {"r²SCAN": -1.63, "PBEsol": -1.49, "RPBE": -1.43}, "barrier_of_the_host's_own_atom_eV": {"r²SCAN": 2.32, "PBEsol": 2.43, "RPBE": 2.23}, "vacancy's_formation_energy_with_no_guest_eV": {"r²SCAN": 2.34, "PBEsol": 2.19, "RPBE": 1.98}, "log10_of_the_hop's_rate_per_s": {"100 °C": {"r²SCAN": 3.8, "PBEsol": 1.1, "RPBE": 3.3, "spread": 2.7}, "400 °C": {"r²SCAN": 8.1, "PBEsol": 6.6, "RPBE": 7.8, "spread": 1.5}}, "in_r²SCAN": {"with_no_vacancy": {"distance_from_the_site_Å": 0.3, "neighbours": {"Si": {"count": 3, "shortest_Å": 2.36, "mean_Å": 2.46}, "W": {"count": 5, "shortest_Å": 2.56, "mean_Å": 2.74}}, "charge_e": null, "moment_μB": 0.0}, "at_the_start": {"neighbours": {"Si": {"count": 3, "shortest_Å": 2.4, "mean_Å": 2.46}, "W": {"count": 4, "shortest_Å": 2.52, "mean_Å": 2.65}}, "charge_e": null, "moment_μB": 0.0, "atoms_near": "Si -0.09 -1.89 1.48; Si -0.75 2.19 0.84; Si -0.33 1.77 -1.75; W 1.28 0.84 1.99; Si 1.16 -1.47 -1.73; Si -1.15 -0.85 -2.13; W 2.18 -1.40 0.54; Si -2.25 -1.42 0.26; W -2.46 0.86 -0.73; W -1.66 0.12 2.18; Si 1.71 2.38 -0.14; Si 2.17 1.02 -2.09"}, "at_the_top": {"neighbours": {"Si": {"count": 4, "shortest_Å": 2.16, "mean_Å": 2.25}, "W": {"count": 1, "shortest_Å": 2.4, "mean_Å": 2.4}}, "charge_e": null, "moment_μB": 0.0, "atoms_near": "Si -1.29 0.48 -1.67; Si -0.16 -0.49 2.11; Si 1.72 -0.52 -1.35; W 2.11 -0.33 1.09; Si -2.32 -0.16 0.68; Si -0.57 2.94 -1.26; W 1.10 1.95 2.41; Si 2.00 2.19 -1.65; W -2.75 2.12 -0.28; W -1.86 1.39 2.69; Si 1.86 -2.95 0.69; Si 0.69 -1.45 -3.18; Si -2.89 -1.80 -1.08"}, "moving_most_across_the_top": "the guest", "at_the_end": {"neighbours": {"Si": {"count": 4, "shortest_Å": 2.26, "mean_Å": 2.36}, "W": {"count": 1, "shortest_Å": 2.63, "mean_Å": 2.63}}, "charge_e": null, "moment_μB": 0.0}, "jump_Å": 2.81, "neighbours_left_behind": 5, "other_atoms_that_moved_over_1_Å": [], "band": [[0.0, 0.0], [0.0, 0.05], [0.1, 0.06], [0.1, 0.09], [0.4, 0.23], [0.8, 0.51], [1.3, 0.63], [1.8, 0.53], [2.3, 0.39], [2.6, 0.24], [2.8, 0.12]], "other_bands'_tops_eV": ["0.63"], "moved_with_spin": false, "rise_in_the_cell's_pressure_from_start_to_top_GPa": 0.68, "estimated_change_at_a_relaxed_volume_eV": {"barrier": 0.04}}}, {"hop": 3, "cell": 2, "between_sites_of": "W", "barrier_eV": {"r²SCAN": 0.93, "PBEsol": 0.88, "RPBE": 0.87}, "end_over_start_eV": {"r²SCAN": 0.77, "PBEsol": 0.71, "RPBE": 0.64}, "substitution_energy_eV": {"r²SCAN": 0.49, "PBEsol": 0.62, "RPBE": 0.49}, "binding_to_the_vacancy_eV": {"r²SCAN": 0.18, "PBEsol": 0.09, "RPBE": 0.1}, "activation_over_the_host's_own_atom_eV": {"r²SCAN": -0.67, "PBEsol": -0.8, "RPBE": -0.69}, "barrier_of_the_host's_own_atom_eV": {"r²SCAN": 1.42, "PBEsol": 1.6, "RPBE": 1.46}, "vacancy's_formation_energy_with_no_guest_eV": {"PBEsol": 1.51, "RPBE": 1.26}, "log10_of_the_hop's_rate_per_s": {"100 °C": {"r²SCAN": 0.3, "PBEsol": 1.0, "RPBE": 1.2, "spread": 0.9}, "400 °C": {"r²SCAN": 6.1, "PBEsol": 6.5, "RPBE": 6.7, "spread": 0.6}}, "in_r²SCAN": {"with_no_vacancy": {"distance_from_the_site_Å": 0.7, "neighbours": {"Si": {"count": 5, "shortest_Å": 2.29, "mean_Å": 2.36}, "W": {"count": 3, "shortest_Å": 2.6, "mean_Å": 2.69}}, "charge_e": null, "moment_μB": 0.0}, "at_the_start": {"neighbours": {"Si": {"count": 5, "shortest_Å": 2.28, "mean_Å": 2.32}, "W": {"count": 2, "shortest_Å": 2.47, "mean_Å": 2.68}}, "charge_e": null, "moment_μB": 0.0}, "at_the_top": {"neighbours": {"Si": {"count": 2, "shortest_Å": 2.21, "mean_Å": 2.22}, "W": {"count": 2, "shortest_Å": 2.42, "mean_Å": 2.44}}, "charge_e": null, "moment_μB": 0.0, "atoms_near": "Si 1.17 1.27 -1.38; Si -0.34 -1.28 1.80; W -2.16 -1.09 -0.13; W -1.39 0.85 -1.84; Si -2.04 1.49 0.56; Si 0.00 -2.70 -0.25; Si 0.35 -0.56 -3.04; Si 0.07 1.03 3.33; W -2.19 0.32 2.72; Si 2.00 -2.44 -1.68"}, "moving_most_across_the_top": "the guest", "at_the_end": {"neighbours": {"Si": {"count": 6, "shortest_Å": 2.23, "mean_Å": 2.28}, "W": {"count": 1, "shortest_Å": 2.64, "mean_Å": 2.64}}, "charge_e": null, "moment_μB": 0.0}, "jump_Å": 3.24, "neighbours_left_behind": 5, "other_atoms_that_moved_over_1_Å": [], "band": [[0.0, 0.0], [0.3, 0.39], [0.8, 0.76], [1.4, 0.76], [1.6, 0.93], [2.1], [2.8, 0.89], [3.0, 0.81], [3.0, 0.97], [3.2, 0.87], [3.2, 0.82]], "band's_warnings": ["neb_end_point"], "other_bands'_tops_eV": ["1.41"], "moved_with_spin": false, "rise_in_the_cell's_pressure_from_start_to_top_GPa": 0.41, "estimated_change_at_a_relaxed_volume_eV": {"barrier": 0.01}}, "notes_on_the_results": {"doubts": ["At the end, a host atom lies over 1 Å from its place in the hop of the host's own atom."]}}, {"hop": 4, "cell": 3, "between_sites_of": "W", "no_binding": "The guest's places with and without the vacancy are 1.6 Å apart, so the difference between two sites might count as binding.", "doubts": ["At the start, the guest lies over 1 Å from its place in the hop of the host's own atom.", "Some of these results are doubtful; see the notes after them."], "barrier_eV": {"r²SCAN": 0.78, "PBEsol": 0.79, "RPBE": 0.77}, "end_over_start_eV": {"r²SCAN": 0.22, "PBEsol": 0.21, "RPBE": 0.28}, "substitution_energy_eV": {"r²SCAN": 1.97, "PBEsol": 2.01, "RPBE": 1.81}, "barrier_of_the_host's_own_atom_eV": {"r²SCAN": 2.56, "PBEsol": 2.48, "RPBE": 2.4}, "vacancy's_formation_energy_with_no_guest_eV": {"r²SCAN": 1.39, "PBEsol": 1.53, "RPBE": 1.28}, "log10_of_the_hop's_rate_per_s": {"100 °C": {"r²SCAN": 2.3, "PBEsol": 2.2, "RPBE": 2.4, "spread": 0.2}, "400 °C": {"r²SCAN": 7.3, "PBEsol": 7.2, "RPBE": 7.4, "spread": 0.2}}, "in_r²SCAN": {"with_no_vacancy": {"distance_from_the_site_Å": 0.4, "neighbours": {"Si": {"count": 6, "shortest_Å": 2.26, "mean_Å": 2.36}, "W": {"count": 2, "shortest_Å": 2.71, "mean_Å": 2.83}}, "charge_e": null, "moment_μB": 0.0}, "at_the_start": {"neighbours": {"Si": {"count": 5, "shortest_Å": 2.17, "mean_Å": 2.32}, "W": {"count": 2, "shortest_Å": 2.44, "mean_Å": 2.59}}, "charge_e": null, "moment_μB": 0.0}, "at_the_top": {"neighbours": {"Si": {"count": 3, "shortest_Å": 2.19, "mean_Å": 2.22}, "W": {"count": 1, "shortest_Å": 2.48, "mean_Å": 2.48}}, "charge_e": null, "moment_μB": 0.0, "atoms_near": "Si 0.98 -1.73 0.93; Si 1.83 0.54 1.12; Si -0.70 0.60 -2.05; W 1.53 1.54 -1.20; Si -1.30 -1.63 -1.63; Si -0.72 2.69 -0.68; Si -0.99 0.80 2.66; Si -2.26 -2.13 0.36; W 0.32 2.77 1.61; Si -1.04 -1.73 2.52; Si 1.81 -0.55 -2.66; Si -2.97 -0.02 1.41; W 3.27 -1.01 -0.59"}, "moving_most_across_the_top": "the guest", "at_the_end": {"neighbours": {"Si": {"count": 5, "shortest_Å": 2.25, "mean_Å": 2.39}, "W": {"count": 2, "shortest_Å": 2.5, "mean_Å": 2.55}}, "charge_e": null, "moment_μB": 0.0}, "jump_Å": 2.11, "neighbours_left_behind": 3, "other_atoms_that_moved_over_1_Å": ["Si 1.0"], "band": [[0.0, 0.0], [0.1, 0.04], [0.1, 0.0], [0.1, -0.01], [0.1, -0.03], [0.4, 0.13], [0.8, 0.51], [1.3, 0.81], [1.6, 0.63], [2.0, 0.33], [2.1, 0.3]], "band's_warnings": ["neb_end_point"], "other_bands'_tops_eV": ["0.81"], "moved_with_spin": false, "rise_in_the_cell's_pressure_from_start_to_top_GPa": 0.15, "estimated_change_at_a_relaxed_volume_eV": {"barrier": 0.01}}, "notes_on_the_results": {"doubts": ["At the end, the guest lies over 1 Å from its place in the hop of the host's own atom."]}}], "run_times": ["r²SCAN relaxations and elastic bands in our DFT code, for a hop into a vacancy, 4 runs (107 atoms): 31 to 55 s each on one H200.", "searches for lower electronic states, and single points in r²SCAN, PBEsol and RPBE, in our DFT code, 6 runs (107 to 108 atoms): 21 to 77 s each on one H200.", "a search for paths on the learned potential PET-MAD-S 1.6, 4 runs (107 atoms): 572 to 585 s each on 4 vCPUs (AMD EPYC).", "r²SCAN relaxations and elastic bands in our DFT code, for a hop into a vacancy, 4 runs (107 atoms): 47 to 102 s each on one H100.", "searches for lower electronic states, and single points in r²SCAN, PBEsol and RPBE, in our DFT code, 9 runs (107 to 108 atoms): 25 to 86 s each on one H100.", "r²SCAN relaxations in our DFT code, of a guest on the host's site, 4 runs (108 atoms): 159 to 228 s each on 8 vCPUs (Intel Xeon 6975P-C).", "r²SCAN relaxation of an element's crystal in our DFT code, 2 runs (1 to 2 atoms): 7 to 9 s each on 8 vCPUs (AMD EPYC).", "PBEsol relaxation of an element's crystal in our DFT code, 2 runs (1 to 2 atoms): 6 to 7 s each on 8 vCPUs (AMD EPYC).", "RPBE relaxation of an element's crystal in our DFT code, 2 runs (1 to 2 atoms): 6 to 8 s each on 8 vCPUs (AMD EPYC)."]}